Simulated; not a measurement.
{"formula": "CuInO2", "space_group": "R-3m", "property": "the electronic and static permittivities, Born charges and optical vibrations at Γ", "method": {"name": "a repeat of the dielectric response, starting from the crystal as relaxed in r²SCAN", "program": "VASP 6.6.1", "run_in": "r²SCAN", "the_first_calculation_was_run_in": "r²SCAN", "as_run": ["VASP calculated the response to a field from finite fields, and the vibrations at Γ from displacements in r²SCAN, for the crystal as our DFT code relaxed it."], "by_quantity": ["birefringence: r²SCAN, of the electrons alone, at long wavelengths; in size", "refractive index: r²SCAN, of the electrons alone, at long wavelengths"], "the_first_calculation_in_general": "Perturbation theory gives the electronic permittivity and, except in most magnets, the Born charges. Where it can't take the ground state's functional, another stands in. Harmonic vibrations give the ions' part. Against measurements, r²SCAN's electronic permittivity was typically 5% off (HSE06's 2%), at worst 31% high or 66% low, and the top frequency 3%. Across 120 crystals, r²SCAN's static permittivity was typically 4% off below 20, and 21% above. Our DFT code gives the electrons' response and force constants. A repeat uses VASP. Our own scripts take slopes where runs give only forces or Berry phases, impose symmetry and sum rules, find the modes, and apply Gonze and Lee's formulas.", "caveats": ["VASP's response to a field is on a fixed k-mesh, and unlike our DFT code's has no test of its own error."]}, "notes": ["VASP calculated the response to a field from finite fields, and the vibrations at Γ from displacements in r²SCAN, for the crystal as our DFT code relaxed it.", "VASP's response to a field is on a fixed k-mesh, and unlike our DFT code's has no test of its own error. We set its finite fields up to 2.5 times as strong as those from which VASP warns of tunnelling."], "structure": {"cell": {"a": 3.307, "c": 17.317}, "sites": [["Cu", "3a", 0, 0, 0], ["In", "3b", 0, 0, 0.5], ["O", "6c", 0, 0, 0.1056]], "relaxed_in": "r²SCAN", "starting_structure": "a measured one from the Crystallography Open Database"}, "values": {"electronic_permittivity": 4.97, "static_permittivity": 8.2, "refractive_index": 2.23, "birefringence": 0.199, "lowest_optical_vibration_at_Γ_in_cm⁻¹": 126, "highest_vibration_at_Γ_without_the_longitudinal_shift_in_cm⁻¹": 676, "highest_vibration_at_Γ_with_the_longitudinal_shift_in_cm⁻¹": 722}, "notes_on_the_results": {"notes": ["Electronic permittivity ε∞, with the ions held: 5.26 in the plane of a and b and 4.39 along c, with a mean of 4.97. Well below the gap and above the vibrations, the mean gives a refractive index of 2.230, and the birefringence is 0.199, with the lower index for a field along c.", "Born charges in e, as means over directions: Cu +0.68 (principal values +0.25, +0.25 and +1.56), In +3.26 (principal values +2.77, +3.50 and +3.50), O −1.97.", "Static permittivity, with the ions free and the cell held: 8.98 in the plane of a and b and 6.63 along c, with a mean of 8.20. Of the 3.23 that the ions add to the mean, 2.27 comes from the vibration at 378 cm⁻¹ (kinetic energy 83% O and 15% In), 0.48 from that at 624 cm⁻¹ (77% O and 22% Cu) and 0.27 from that at 272 cm⁻¹ (48% Cu and 44% In). The lowest vibration that adds 0.1 or more is at 126 cm⁻¹ (68% Cu and 30% In), and adds 0.21. The polar vibrations' mean frequency, weighted by what each adds and taken over inverse squares, is 310 cm⁻¹.", "Optical vibrations at Γ, without the longitudinal shift, in cm⁻¹: 126* (×2), 272*, 346 (×2), 378* (×2), 624*, 676. Those marked * are infrared-active. The lowest one's kinetic energy is 68% Cu and 30% In, and the highest one's 100% O. With the field that a long polar wave brings, the highest frequency in any direction is 722 cm⁻¹, and that vibration's kinetic energy is 81% O and 16% Cu."]}, "run_times": {"this_calculation": ["VASP, r²SCAN finite-field permittivity and Born charges with their ground state (4 atoms, 10×10×10 k-mesh): 1.9 h on 32 vCPUs (AMD EPYC).", "VASP, r²SCAN forces in one displaced cell for Γ phonons, 6 runs (4 atoms, 500 k-points): 55 to 65 s each on 16 vCPUs (AMD EPYC), summing to 6.0 min.", "Together these used 62 vCPU-hours."]}}